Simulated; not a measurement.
{"formula": "RaSr2F6", "space_group": "I4/mmm", "property": "refractive index and optical absorption", "method": {"name": "r²SCAN by independent particles, moved to HSE06's gap, without excitons, local fields, phonons or spin–orbit coupling", "program": "dft", "known_error": "In our tests on 54 crystals with direct gaps over 1.2 eV, it missed the refractive index measured below the gap by 3% on average, while Abbe numbers were about a quarter too high, and absorption near the edge was often only half the measured."}, "notes": ["The onsets rest on HSE06's gap, which is too narrow in such halides, and leave out excitons, which lower a real edge and so take back part of that error. In our tests on five, that gap lay from 1.5 eV under the measured edge of absorption to 0.3 above it.", "The remaining notes are on the crystal's structure and ground state.", "Nearly all the compounds of Ra from which the hull is built are copies of like elements' compounds, so a missing competing phase is likelier than usual.", "The gap of a halide in r²SCAN is typically 25 to 35% too narrow, by our tests.", "With spin–orbit coupling a gap in r²SCAN is usually too narrow, so it needn't be nearer the real one than the gap without."], "caution": "Some of these results are doubtful; see the notes after them.", "values": {"refractive_index_at_long_wavelengths": 1.49, "electronic_permittivity": 2.22, "refractive_index_at_589_nm": 1.5, "birefringence_at_long_wavelengths": 0.0, "birefringence_at_589_nm": 0.0, "abbe_number": 99, "onset_of_direct_absorption_at_1_per_μm_eV": 8.27, "onset_above_band_gap_eV": 0.29, "onset_of_direct_absorption_at_10_per_μm_eV": 9.82, "direct_absorption_at_589_nm_per_μm": 0, "efficiency_of_an_ideal_solar_cell_0.5_μm_thick_by_direct_absorption_percent": 0.0}, "structure": {"cell": {"a": 4.207, "c": 18.224}, "sites": [["Ra", "2a", 0, 0, 0], ["Sr", "4e", 0, 0, 0.3277], ["F", "4d", 0, 0.5, 0.25], ["F", "8g", 0, 0.5, 0.0938]], "relaxed_in": "r²SCAN", "starting_structure": "a guess, made by putting other elements into another crystal's structure, with its cell estimated from like compounds, by learned potentials and a fit to DFT's volumes"}, "ground_state": {"method": "r²SCAN", "program": "dft", "energy_above_hull_meV_per_atom": 28, "magnetic_order": "none"}, "notes_on_the_results": {"notes": ["Every transition is moved up by 1.38 eV, which makes the least direct gap 8.24 eV, as in HSE06. The band gap in HSE06 is 7.98 eV, and without phonons nothing is absorbed between the two.", "The transition across r²SCAN's least direct gap, at Γ, is allowed: its Kane energy 2|p|²/m is 3.20 eV, as a mean over polarisations (2.2 across c and 5.3 along c). That is summed over the 3 transitions within about 0.03 eV of the lowest.", "Up to 15 eV, the mean ε₂, smoothed by 0.1 eV, has peaks of 1.2 at 10.8 eV and 3.4 at 12.8 eV.", "Spin–orbit coupling, which is left out, narrows the least direct gap by 0.19 eV, and may move the onsets by as much."]}, "run_times": {"this_property": ["HSE06 single point with band energies (9 atoms, 49 k-points, bands at 5 k-points): 9 s on 16 vCPUs (AMD EPYC).", "r²SCAN single point with independent-particle optics, 2 runs (9 atoms, 100 k-points): 27 s (1 k-point for the optics, 39 empty bands) and 4.8 min (53 empty bands, k·p interpolation between the k-points) on 4 vCPUs (Intel Xeon).", "Together these used 24 vCPU-minutes."]}}